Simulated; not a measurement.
{"formula": "ScAu3Al2", "space_group": "P6_3/mmc", "property": "Bader charges", "method": {"name": "r²SCAN, with Bader's analysis of the density", "program": "our DFT code", "known_error": "In our tests on over 100 crystals, our DFT code's and VASP's mean charges of an element differed by 0.01 e in the median, and by about 0.3 e at most, in perchlorates, where our DFT code's match a calculation with all the electrons."}, "notes": ["Sites are numbered by element in the order of the structure's list, and are given only where an element's atoms differ by 0.05 e or more.", "A Bader charge is not an oxidation state: in a salt it's usually smaller, and in an alloy it also counts how the atoms share the space.", "Our own script averages the atoms' charges, and gives any maximum of the density on a bond between two like atoms of a non-metal or metalloid to those atoms.", "Electrons between the atoms, as in an electride, count as an atom's unless the density has a maximum there.", "The values leave out spin–orbit coupling."], "values": {"mean_charges_e": {"Sc": 1.68, "Au": -1.71, "Al": 1.73}, "charges_of_unlike_sites_e": {"Au1": -1.44, "Au2": -1.85}, "mean_basin_volumes_Å3": {"Sc": 11.4, "Au": 25.9, "Al": 8.2}}, "structure": {"cell": {"a": 4.396, "c": 12.6}, "sites": [["Sc", "2b", 0, 0, 0.25], ["Au", "2a", 0, 0, 0], ["Au", "4f", "1/3", "2/3", 0.1379], ["Al", "4f", "1/3", "2/3", 0.5793]], "relaxed_in": "r²SCAN", "starting_structure": "a calculated one from the Alexandria database"}, "ground_state": {"method": "r²SCAN", "program": "our DFT code", "energy_above_hull_meV_per_atom": 60, "magnetic_order": "none"}, "run_times": {"this_property": ["Our DFT code, r²SCAN single point with Bader charges (12 atoms, 484 k-points): 33 s on 4 vCPUs (AMD EPYC)."]}}